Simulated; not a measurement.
{"formula": "Rb4U3SnO12", "space_group": "Im-3m", "property": "orbital make-up of the electronic states", "method": {"name": "r²SCAN, with Löwdin's projections of the states", "program": "our DFT code", "known_error": "In our tests on 61 crystals, our DFT code and VASP agreed within 0.05 eV on a centre and 1 point on a share nine times in ten, but another choice of orbitals often changes a share by 10 to 60% of itself, and typically moves a centre by 0.1 eV, or by 0.3 for an early metal's d and 0.7 for a metal's p."}, "notes": ["Our DFT code projects the states on free atoms' orbitals, made orthogonal by Löwdin's method, and our own script averages over energy, so counts and shares are approximate.", "A shell's centre is the mean energy of the middle 80% of its filled states, over all its element's atoms, and its marks are the means around their 10% and 90% points. Its count includes its share of the bonds, so a formally empty shell has one too.", "What a shell has below the lowest energy that is counted, as in the 2s bands of N, O and F, is left out, so its count can be short.", "Energies are from the valence-band top, and states are counted down to −12 eV, or −17 for Rb 4p and Sn 5s. A shell may have gaps between its marks, so its centre is a mean and needn't be a level. Weight in a distant band can pull a mark far out, and the centre too.", "In reality the 5f states of U are much changed by spin–orbit coupling and by correlation, which are left out, so their figures are only a rough guide.", "The shares of the highest filled and the lowest empty state are means over any states that are degenerate with them. Those within 0.3 eV can differ, since a flatter band nearby can outweigh that state.", "The rest of the states lies in shells that aren't named, such as most elements' outer s, or in no orbital, as between the atoms. Most metals' empty p shells aren't projected on, so their neighbours' counts and shares take in part of that weight.", "The d shell of U is wide enough to take in part of the neighbours' states, so its weight in the filled states can be too high.", "These states are calculated without spin–orbit coupling, which would split Rb 4p and Sn 5p.", "The remaining notes are on the crystal's structure and ground state.", "Where empty 5f levels set the gap, that in r²SCAN can be far narrower than a hybrid functional's, and we haven't tested it against measurement.", "With spin–orbit coupling a gap in r²SCAN is usually too narrow, so it needn't be nearer the real one than the gap without."], "values": {"filled_shells": {"Rb 4p": {"electrons_per_atom": 5.9, "centre_eV": -10.03, "lower_mark_eV": -10.2, "upper_mark_eV": -9.8}, "U 6d": {"electrons_per_atom": 1.8, "centre_eV": -3.99, "lower_mark_eV": -6.2, "upper_mark_eV": -2.9}, "U 5f": {"electrons_per_atom": 2.5, "centre_eV": -2.84, "lower_mark_eV": -3.7, "upper_mark_eV": -1.0}, "Sn 5s": {"electrons_per_atom": 1.7, "centre_eV": -4.03, "lower_mark_eV": -7.5, "upper_mark_eV": 0.0}, "Sn 5p": {"electrons_per_atom": 0.9, "centre_eV": -4.16, "lower_mark_eV": -6.1, "upper_mark_eV": -2.3}, "O 2p": {"electrons_per_atom": 4.6, "centre_eV": -3.0, "lower_mark_eV": -4.5, "upper_mark_eV": -1.5}}, "shares_within_0.3_eV_of_the_valence_band_top_percent": {"Sn 5s": 30, "U 5f": 29, "O 2p": 28, "U 6d": 3, "the rest": 9}, "shares_within_0.3_eV_of_the_conduction_band_bottom_percent": {"U 5f": 99, "the rest": 1}, "shares_of_the_highest_filled_state_percent": {"Sn 5s": 44, "O 2p": 41, "U 6d": 5, "the rest": 11}, "shares_of_the_lowest_empty_state_percent": {"U 5f": 100}}, "structure": {"cell": {"a": 8.737}, "sites": [["Rb", "8c", 0.25, 0.25, 0.25], ["U", "6b", 0, 0.5, 0.5], ["Sn", "2a", 0, 0, 0], ["O", "12d", 0.25, 0, 0.5], ["O", "12e", 0.2774, 0, 0]], "relaxed_in": "r²SCAN", "starting_structure": "a calculated one from the Alexandria database"}, "ground_state": {"method": "r²SCAN", "program": "our DFT code", "energy_above_hull_meV_per_atom": 79, "magnetic_order": "none"}, "notes_on_the_results": {"notes": ["The highest energy at which Rb 4p holds most of the states is −9.89 eV, and the next band begins 2.60 eV above that."]}, "run_times": {"this_property": ["Our DFT code, r²SCAN single point with density of states (20 atoms, 4×4×4 k-mesh, 9×9×9 k-mesh for the density of states): 18 s on 16 vCPUs (Intel Xeon)."]}}